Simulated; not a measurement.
{"formula": "C6H12CaO12S2", "space_group": "P-1", "property": "band gap under pressure", "method": {"name": "r²SCAN+rVV10, from cells of slightly less and more volume with the shape and atoms relaxed, at 0 K", "program": "dft", "known_error": "In our tests of r²SCAN on nine mostly stiff crystals without moments, the gap's dE/d ln V was on average 1.0 eV from the measured one and its dE/dP 7 meV per GPa, though a soft crystal's error per GPa can be many times that."}, "notes": ["The remaining notes are on the crystal's structure and ground state.", "The gap in r²SCAN+rVV10 is typically 20 to 30% too narrow, by our tests."], "caution": "The crystal's structure or ground state is in some doubt; see the notes after the results.", "structure": {"cell": {"a": 8.168, "b": 8.585, "c": 10.957, "alpha": 84.34, "beta": 62.83, "gamma": 87.56}, "sites": [["Ca", "2i", 0.2397, -0.0282, -0.01], ["H", "2i", 0.0872, 0.2673, 0.928], ["H", "2i", 0.0694, 0.5408, 0.3822], ["H", "2i", 0.0975, 0.1604, 0.8178], ["H", "2i", 0.1468, 0.5375, -0.12], ["H", "2i", 0.0657, 0.5305, 0.661], ["H", "2i", 0.1287, 0.2843, 0.6158], ["H", "2i", 0.3141, 0.4347, 0.8581], ["H", "2i", 0.2807, 0.2682, 0.3772], ["H", "2i", 0.2434, 0.4095, 0.0818], ["H", "2i", 0.2713, 0.694, 0.4874], ["H", "2i", 0.3355, 0.4647, 0.1695], ["H", "2i", 0.3655, 0.2095, 0.1521], ["C", "2i", 0.2148, 0.0812, 0.5376], ["C", "2i", 0.215, 0.918, 0.5688], ["C", "2i", 0.2747, 0.1425, 0.4013], ["C", "2i", 0.2717, 0.8194, 0.4643], ["C", "2i", 0.335, 0.0432, 0.2962], ["C", "2i", 0.329, 0.8805, 0.3293], ["O", "2i", -0.0534, 0.8376, 0.0828], ["O", "2i", 0.047, 0.1011, 0.1825], ["O", "2i", 0.0571, 0.4557, 0.6022], ["O", "2i", 0.1608, 0.1747, 0.64], ["O", "2i", 0.1868, 0.4501, 0.9238], ["O", "2i", 0.1405, 0.6671, 0.737], ["O", "2i", 0.2667, 0.8875, 0.7875], ["O", "2i", 0.2848, 0.3751, 0.1502], ["O", "2i", 0.412, 0.196, 0.9014], ["O", "2i", 0.2749, 0.7735, 0.1356], ["O", "2i", 0.4062, 0.097, 0.1619], ["O", "2i", 0.3968, 0.596, 0.2603], ["S", "2i", 0.138, 0.8372, 0.7396], ["S", "2i", 0.4006, 0.7555, 0.198]], "relaxed_in": "r²SCAN+rVV10", "starting_structure": "a measured one from the Crystallography Open Database"}, "values": {"gap_slope_with_pressure_meV_per_GPa": null, "gap_slope_with_log_volume_eV": null, "least_direct_gap_slope_with_log_volume_eV": null, "hydrostatic_bulk_modulus_GPa": null}, "ground_state": {"method": "r²SCAN+rVV10", "program": "dft", "energy_above_hull_meV_per_atom": 119, "band_gap_eV": 4.23, "magnetic_order": "none"}, "notes_on_the_results": {"notes": ["Under pressure the cell's shape doesn't follow smoothly, so the numbers that follow may be far off, and don't count as results. With 2% less and more volume (steps of 0.02 in ln V), and the shape and atoms relaxed, the pressure changes by +0.71 and −0.09 GPa, which is a bulk modulus of 20.2 GPa. Each 1% of volume changes a by 0.51%, b by 0.43% and c by 0.08%, and the angles too. The r²SCAN+rVV10 gap changes by −28 meV when squeezed and by +22 meV when stretched, so dE/d ln V is 1.23 eV and dE/dP is −60.9 meV per GPa. The least direct gap changes by −15 meV when squeezed and by +5 meV when stretched. Those make no single slope. The squeezed side alone gives a dE/d ln V of 0.75 eV and the stretched side 0.23, and neither counts as a result.", "The remaining notes are on the crystal's structure and ground state.", "The crystal's relaxation moved far from the starting structure.", "Started from a learned potential's guess instead, DFT relaxes the crystal into another form, with space group P-1 and 10.09 Å³ per atom, which is 4 meV per atom lower."]}, "run_times": {"this_property": ["r²SCAN+rVV10 relaxation in a fixed cell, 11 runs (66 atoms, 72 k-points): from 20 s (1 step) to 4.5 min (10 steps) on 16 vCPUs, summing to 31 min.", "r²SCAN+rVV10 single point with band energies, 3 runs (66 atoms, 18 k-points): from 18 s to 61 s (both of those: bands at 62 k-points) on 16 vCPUs, summing to 1.8 min.", "Together these used 8.6 vCPU-hours."]}}